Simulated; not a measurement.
{"material": "amorphous SiO₂/largely crystalline HfO₂ with an oxide layer of Ce, at 10.9×10¹⁴ cations/cm²", "family": "thinner and thicker dipole layers between amorphous silica and largely crystalline hafnia", "design": {"dopant": "Ce", "codopant": null, "share": 50, "cations": 12}, "added_cations_1e14_per_cm2": {"Ce": 10.88}, "method": "Learned potentials made this structure. NEP89 quenched the two films, and PET-MAD relaxed them, and then, with every mass set to 25 u, melted the middle of the stack at 5000 K, held it at 3200 K for 4.5 ps, cooled it to 1400 K in 9 ps and then to 100 K, and relaxed it. r²SCAN at 500 eV (PAW, Γ point, dipole correction) then relaxed it for up to 12 steps, towards 0.12 eV/Å. Atoms tagged 0 stayed where the potentials put them, and those tagged 2 moved as one body. The undoped stacks' and crystalline oxides' values were calculated beforehand in the DFT code, with the same PAW files. A threshold shift is the vacuum step of a blank, which is the same stack with a layer of HfO₂, less this stack's. The blank's layer has as many cations as this one. What HSE06 adds to the blank is taken from a blank with eight. No cell was tested for whether bonds still join the silica to the hafnia.", "check_against_measurements": "At this dose the method failed its check. With La, Al and Y, mean shifts from the blank were 0.37 V off, where predicting no shift gives 0.29, though the three came out in the measured order. From the stack with no layer, which wasn't the check's zero, they were 0.20 V off. The measured values were interpolated or scaled from other doses, and the other elements and quantities are unchecked at this one. No measured shift was compared for Ce.", "limits": "There is no silicon channel, gate metal or fixed charge, and the layer was put at the interface by hand. The potentials have no explicit long-range electrostatics. PET-MAD's energies favour large dipoles more than r²SCAN's do, so it probably exaggerates differences between layers. The slab's free faces can set its gap. The melt's height is fixed by an assumed volume for each oxide, which the added thickness mostly repeats.", "note": "This is one small glass. Its step scatters from glass to glass by 0.6 to 1.2 V, depending on the layer, so only the mean of many is a prediction. A state's shares are as the DFT code divides it among the atoms, and another division would give other shares.", "zero_of_the_shifts": "The blank only adds HfO₂ to HfO₂, which should shift nothing, yet its vacuum step lies 0.41 ± 0.05 V from that of the stack with no layer, for an unknown cause. So the zero of these shifts is unsure by about that much, and those from the blank were mostly more negative than the measured ones.", "threshold_shift_of_all_cells_V": {"mean": -0.742, "standard_error": 0.063, "cells": 125, "mean_from_the_stack_with_no_layer": -0.341}, "r2SCAN": {"vacuum_step_hafnia_less_silica_eV": -1.06, "slab_gap_eV": 1.121, "highest_filled_state_shares": {"O": 0.95, "Si": 0.0, "Hf": 0.04, "Ce": 0.0}, "lowest_empty_state_shares": {"O": 0.03, "Si": 0.0, "Hf": 0.0, "Ce": 0.97}, "threshold_shift_V": -0.818, "largest_force_left_eV_per_angstrom": 0.117, "dopants": {"Ce": {"effective_coordination_number": 5.14, "oxygen_bond_angstrom": 2.232, "share_of_its_oxygens_on_Si": 0.33, "share_of_its_oxygens_on_Hf": 0.56}}, "Si_O_Si_bridges": 40, "oxygens_on_one_Si": 16, "O_O_bonds": 0}, "structure_from_the_learned_potentials": {"cell_angstrom": [10.5, 10.5, 31.0], "elements": "O O O O O O Si O O O O Si O Si O O O O O O Si Si O O O Si O O Si Si O O Si O O O Si Si O O O Si O Si O Si O O O O O Si Si Si O O Si Si O Si O Si O Si O O O Si O O O Si O O O Hf O O O Hf Hf Hf O O O Hf Hf O O O O O O O O O O O Hf O O Hf O Hf O Hf O O Hf Hf O O Hf O O Hf Hf Hf O O O O O Hf Hf Hf O O O O O O Hf O O O Hf Hf O O Hf Hf O O Ce Ce O O Ce Ce Ce O O O O O O O O O Ce O O Ce O O Ce Ce O O O O O O O O Ce O Ce Ce", "tags": "100011010110110101000100011010111101001101001011100110001101101100100010121122221211212212122221111112212112212121122112222121111212211211122212111111111111111111111111111111111111", "positions_angstrom": [[9.515, 10.22, 11.225], [0.661, 9.747, 8.154], [6.392, 0.08, 5.889], [7.056, 6.276, 7.778], [3.297, 0.627, 14.238], [5.642, 5.348, 11.937], [3.548, 4.322, 8.4], [8.948, 9.058, 16.948], [1.014, 5.761, 5.531], [1.991, 8.87, 10.159], [8.532, 5.843, 14.658], [2.032, 4.522, 5.83], [3.138, 7.118, 11.53], [6.3, 9.364, 9.937], [0.21, 8.219, 6.036], [8.782, 2.177, 9.484], [8.786, 9.761, 6.878], [3.454, 5.432, 9.562], [6.623, 9.384, 8.303], [3.448, 2.837, 9.048], [7.683, 5.137, 8.709], [3.383, 8.655, 10.979], [4.848, 4.446, 7.431], [6.923, 8.059, 5.953], [3.56, 4.6, 5.178], [10.196, 6.519, 9.482], [6.588, 4.415, 9.639], [0.083, 6.417, 7.942], [1.572, 10.231, 9.364], [8.781, 2.547, 7.903], [7.453, 8.487, 10.811], [2.47, 4.642, 11.922], [4.736, 1.345, 14.432], [5.76, 0.8, 13.269], [0.452, 0.403, 5.775], [6.421, 6.818, 16.872], [10.4, 6.648, 6.332], [6.131, 1.59, 6.456], [0.924, 5.949, 10.351], [6.998, 8.286, 14.713], [1.228, 3.154, 5.381], [2.464, 5.799, 10.8], [7.602, 1.926, 7.015], [0.953, 1.858, 6.342], [9.882, 8.021, 9.944], [5.069, 4.354, 5.824], [8.792, 5.758, 9.74], [4.842, 8.678, 10.231], [8.782, 3.875, 19.861], [2.431, 1.623, 6.951], [10.278, 2.245, 7.396], [2.273, 0.066, 13.091], [6.542, 1.326, 11.93], [3.51, 1.493, 8.143], [5.62, 2.829, 5.504], [5.017, 1.381, 7.61], [5.856, 7.396, 15.442], [6.569, 4.184, 11.242], [8.871, 6.285, 5.846], [10.347, 8.707, 13.898], [0.928, 1.057, 9.975], [7.275, 6.494, 6.187], [1.367, 9.28, 13.643], [9.065, 8.735, 11.116], [2.263, 4.556, 7.442], [8.531, 4.134, 7.771], [6.32, 0.325, 10.652], [10.399, 9.663, 6.708], [6.222, 5.468, 5.432], [3.064, 0.186, 8.953], [5.452, 0.959, 15.836], [7.186, 9.444, 6.768], [8.584, 4.833, 17.345], [3.94, 10.133, 25.81], [1.734, 1.501, 16.406], [9.249, 7.882, 21.651], [9.177, 2.487, 23.808], [7.436, 7.693, 25.764], [7.442, 10.136, 25.813], [5.688, 3.734, 25.392], [5.679, 2.722, 21.656], [7.439, 1.076, 24.287], [0.289, 3.253, 18.19], [3.349, 9.83, 12.083], [3.938, 2.44, 25.76], [0.461, 0.011, 20.518], [3.943, 6.321, 24.286], [9.19, 10.457, 23.999], [3.913, 3.846, 21.824], [3.937, 4.884, 25.818], [9.366, 9.253, 20.053], [2.183, 2.48, 23.807], [0.443, 4.88, 25.822], [9.184, 7.734, 23.807], [5.692, 10.458, 23.995], [7.395, 1.355, 22.04], [5.65, 6.043, 14.512], [3.812, 0.292, 18.39], [2.13, 2.827, 21.722], [7.455, 6.556, 22.179], [5.437, 1.41, 20.083], [5.692, 8.986, 25.385], [5.685, 2.484, 23.804], [1.996, 2.186, 18.278], [7.438, 4.885, 25.822], [9.134, 2.69, 21.665], [3.818, 6.154, 17.861], [0.433, 2.438, 25.763], [9.186, 3.735, 25.397], [5.642, 7.974, 21.705], [5.691, 5.205, 24.002], [3.94, 1.359, 22.19], [7.439, 6.324, 24.292], [3.949, 6.592, 22.086], [3.923, 9.101, 22.058], [2.193, 8.983, 25.385], [0.443, 6.318, 24.29], [5.43, 1.516, 17.87], [2.221, 8.745, 17.109], [2.199, 7.73, 23.8], [7.432, 2.442, 25.765], [3.946, 7.691, 25.758], [9.191, 5.208, 24.01], [2.132, 7.905, 21.705], [3.939, 1.072, 24.285], [8.79, 2.908, 17.895], [0.429, 9.092, 22.004], [0.449, 6.26, 17.593], [0.462, 1.351, 22.172], [0.448, 7.689, 25.757], [9.138, 1.415, 16.46], [2.191, 5.202, 24.0], [9.19, 8.987, 25.39], [0.358, 3.853, 21.602], [9.016, 6.533, 20.041], [0.441, 10.13, 25.816], [7.391, 5.313, 20.557], [3.842, 0.057, 20.608], [7.417, 3.885, 22.006], [2.188, 10.454, 23.996], [0.438, 1.07, 24.29], [2.189, 3.734, 25.392], [7.427, 9.03, 21.749], [5.692, 7.733, 23.8], [7.58, 6.338, 13.075], [8.892, 6.754, 16.728], [2.202, 1.434, 20.257], [0.728, 0.454, 18.48], [4.523, 8.684, 17.928], [4.009, 4.744, 13.36], [0.345, 5.195, 19.712], [7.41, 1.485, 18.453], [9.478, 8.019, 12.6], [4.621, 2.976, 14.41], [1.256, 1.209, 12.638], [0.392, 6.596, 22.118], [5.808, 4.079, 20.005], [0.116, 7.624, 15.089], [7.973, 4.472, 12.004], [8.063, 1.597, 12.34], [3.948, 5.348, 20.137], [5.833, 6.67, 20.122], [9.504, 9.966, 14.459], [7.722, 10.349, 15.809], [2.21, 9.342, 20.212], [6.241, 9.872, 17.631], [7.522, 10.47, 20.083], [0.556, 10.381, 16.497], [5.843, 2.767, 11.548], [2.102, 6.585, 20.119], [3.137, 5.255, 15.271], [6.451, 3.283, 17.063], [9.353, 1.346, 20.188], [4.438, 8.098, 15.758], [2.243, 3.906, 19.782], [5.388, 9.252, 20.044], [9.973, 1.765, 11.31], [3.902, 2.957, 17.755], [5.03, 4.649, 16.711], [2.069, 6.878, 16.315]]}, "structure_after_r2SCAN": {"cell_angstrom": [10.5, 10.5, 31.0], "elements": "O O O O O O Si O O O O Si O Si O O O O O O Si Si O O O Si O O Si Si O O Si O O O Si Si O O O Si O Si O Si O O O O O Si Si Si O O Si Si O Si O Si O Si O O O Si O O O Si O O O Hf O O O Hf Hf Hf O O O Hf Hf O O O O O O O O O O O Hf O O Hf O Hf O Hf O O Hf Hf O O Hf O O Hf Hf Hf O O O O O Hf Hf Hf O O O O O O Hf O O O Hf Hf O O Hf Hf O O Ce Ce O O Ce Ce Ce O O O O O O O O O Ce O O Ce O O Ce Ce O O O O O O O O Ce O Ce Ce", "tags": "100011010110110101000100011010111101001101001011100110001101101100100010121122221211212212122221111112212112212121122112222121111212211211122212111111111111111111111111111111111111", "positions_angstrom": [[9.337, 10.114, 11.327], [0.661, 9.747, 8.154], [6.392, 0.08, 5.889], [7.056, 6.276, 7.778], [3.101, 0.36, 14.306], [5.568, 5.237, 11.922], [3.548, 4.322, 8.4], [8.702, 8.836, 17.001], [1.014, 5.761, 5.531], [2.013, 8.744, 10.038], [8.312, 5.527, 14.746], [2.032, 4.522, 5.83], [3.092, 7.042, 11.559], [6.236, 9.304, 9.912], [0.21, 8.219, 6.036], [8.765, 2.156, 9.478], [8.786, 9.761, 6.878], [3.448, 5.43, 9.562], [6.623, 9.384, 8.303], [3.448, 2.837, 9.048], [7.683, 5.137, 8.709], [3.329, 8.562, 10.962], [4.848, 4.446, 7.431], [6.923, 8.059, 5.953], [3.56, 4.6, 5.178], [10.179, 6.505, 9.478], [6.576, 4.384, 9.618], [0.083, 6.417, 7.942], [1.589, 10.169, 9.365], [8.781, 2.547, 7.903], [7.353, 8.379, 10.749], [2.415, 4.552, 11.864], [4.522, 1.124, 14.43], [5.533, 0.673, 13.224], [0.452, 0.403, 5.775], [6.08, 6.535, 16.9], [10.4, 6.648, 6.332], [6.131, 1.59, 6.456], [0.892, 5.91, 10.349], [6.816, 8.021, 14.818], [1.228, 3.154, 5.381], [2.432, 5.754, 10.783], [7.602, 1.926, 7.015], [0.953, 1.858, 6.342], [9.853, 7.999, 9.961], [5.069, 4.354, 5.824], [8.782, 5.734, 9.76], [4.782, 8.616, 10.217], [8.319, 3.577, 19.874], [2.431, 1.623, 6.951], [10.278, 2.245, 7.396], [2.076, -0.133, 13.123], [6.401, 1.233, 11.944], [3.51, 1.493, 8.143], [5.62, 2.829, 5.504], [5.017, 1.381, 7.61], [5.605, 7.148, 15.455], [6.497, 4.085, 11.202], [8.871, 6.285, 5.846], [10.122, 8.522, 13.89], [0.907, 0.894, 10.116], [7.275, 6.494, 6.187], [1.153, 9.068, 13.622], [8.938, 8.626, 11.114], [2.263, 4.556, 7.442], [8.531, 4.134, 7.771], [6.235, 0.25, 10.649], [10.399, 9.663, 6.708], [6.222, 5.468, 5.432], [3.064, 0.186, 8.953], [5.211, 0.726, 15.844], [7.186, 9.444, 6.768], [8.215, 4.614, 17.471], [3.453, 9.826, 25.773], [1.391, 1.372, 16.384], [8.767, 7.604, 21.617], [8.689, 2.18, 23.771], [6.949, 7.386, 25.727], [6.955, 9.829, 25.775], [5.2, 3.427, 25.355], [5.221, 2.426, 21.637], [6.952, 0.769, 24.25], [-0.129, 3.012, 18.213], [3.167, 9.717, 12.078], [3.451, 2.133, 25.722], [-0.015, -0.272, 20.453], [3.455, 6.014, 24.249], [8.702, 10.15, 23.961], [3.455, 3.548, 21.802], [3.45, 4.577, 25.781], [8.892, 8.971, 20.018], [1.695, 2.173, 23.77], [-0.044, 4.573, 25.785], [8.697, 7.427, 23.77], [5.204, 10.15, 23.958], [6.929, 1.046, 21.982], [5.461, 5.808, 14.5], [3.388, 0.062, 18.313], [1.668, 2.536, 21.707], [6.971, 6.26, 22.142], [5.006, 1.109, 20.033], [5.205, 8.678, 25.347], [5.198, 2.177, 23.767], [1.594, 1.97, 18.29], [6.95, 4.578, 25.785], [8.669, 2.378, 21.639], [3.384, 5.929, 17.764], [-0.054, 2.131, 25.726], [8.699, 3.428, 25.36], [5.159, 7.667, 21.671], [5.204, 4.898, 23.965], [3.481, 1.057, 22.148], [6.952, 6.017, 24.255], [3.473, 6.295, 22.042], [3.442, 8.817, 22.029], [1.706, 8.675, 25.348], [-0.044, 6.011, 24.252], [5.012, 1.317, 17.873], [1.914, 8.484, 16.99], [1.711, 7.422, 23.763], [6.945, 2.135, 25.728], [3.459, 7.384, 25.721], [8.704, 4.901, 23.973], [1.656, 7.621, 21.663], [3.452, 0.764, 24.248], [8.385, 2.654, 17.931], [-0.044, 8.804, 21.953], [0.079, 6.028, 17.542], [-0.025, 1.046, 22.12], [-0.039, 7.382, 25.719], [8.822, 1.209, 16.461], [1.704, 4.895, 23.962], [8.703, 8.68, 25.353], [-0.107, 3.552, 21.575], [8.539, 6.254, 20.004], [-0.046, 9.822, 25.778], [6.921, 5.014, 20.537], [3.372, -0.237, 20.58], [6.944, 3.589, 21.995], [1.7, 10.147, 23.959], [-0.049, 0.763, 24.252], [1.702, 3.427, 25.355], [6.939, 8.727, 21.697], [5.205, 7.426, 23.763], [7.455, 6.141, 13.14], [8.571, 6.526, 16.774], [1.761, 1.156, 20.238], [0.354, 0.224, 18.425], [4.101, 8.463, 17.866], [3.922, 4.513, 13.301], [-0.117, 4.94, 19.743], [7.005, 1.162, 18.324], [9.286, 7.846, 12.583], [4.39, 2.753, 14.433], [1.08, 1.054, 12.763], [-0.093, 6.292, 22.042], [5.355, 3.766, 19.976], [-0.148, 7.391, 15.041], [7.89, 4.344, 11.995], [7.897, 1.512, 12.402], [3.49, 5.049, 20.118], [5.366, 6.362, 20.082], [9.288, 9.75, 14.511], [7.439, 10.138, 15.95], [1.745, 9.065, 20.166], [5.881, 9.55, 17.643], [7.036, 10.17, 20.041], [0.306, 10.178, 16.426], [5.725, 2.689, 11.524], [1.65, 6.305, 20.075], [2.927, 5.043, 15.165], [6.075, 3.066, 17.089], [8.889, 1.078, 20.102], [4.179, 7.857, 15.68], [1.791, 3.637, 19.778], [4.89, 8.942, 20.005], [9.855, 1.649, 11.354], [3.52, 2.776, 17.769], [4.673, 4.449, 16.71], [1.715, 6.575, 16.237]]}, "run_times": ["melt and quench of 2 cells with the learned potential PET-MAD, 64 runs (180 atoms): 2,544 to 5,465 s each on 4 vCPUs (AMD EPYC, Intel Xeon).", "r²SCAN relaxation, 127 runs (180 atoms): 558 to 12,392 s each on 16 vCPUs (AMD EPYC, Intel Xeon).", "HSE06 single point, 4 runs (180 atoms): 775 to 987 s each on 16 vCPUs (AMD EPYC, Intel Xeon)."]}